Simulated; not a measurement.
{"formula": "Cs2H2Te", "space_group": "C2/c", "property": "band gap", "method": {"name": "HSE06, without phonons or spin–orbit coupling, but for the values that name the coupling", "program": "dft", "known_error": "In our tests on 150 semiconductors to which it gave 1 to 4 eV, HSE06 missed the measured gap by 0.3 eV on average, and was up to about 1 eV too narrow in ionic ones."}, "notes": ["HSE06's band edges were sought on its k-mesh, at points where the ground state's bands lie at or near their edges, and where its own levels pointed to a narrower gap. So a place that symmetry doesn't fix is usually taken from those bands, and is only rough.", "The change that spin–orbit coupling makes to the gap is from HSE06 made self-consistent with it.", "In our tests on 16 gaps under 4 eV, HSE06 with the coupling was 0.2 eV narrower than measured on average, and it can be 1 eV narrower in an ionic crystal.", "Coordinates of k are in the reciprocal axes of the conventional cell."], "structure": {"cell": {"a": 10.992, "b": 6.208, "c": 10.745, "beta": 110.89}, "sites": [["Cs", "8f", 0.1278, 0.2291, 0.1287], ["H", "8f", 0.2245, 0.2923, 0.4851], ["Te", "4e", 0, 0.7247, 0.25]], "relaxed_in": "r²SCAN+rVV10", "starting_structure": "a calculated one from the Alexandria database"}, "values": {"band_gap_eV": 3.53, "gap_type": "indirect", "valence_top_at": "zone-boundary point k = (0.5, 0.5, −0.5)", "conduction_bottom_at": "near k = (0.22, 0.22, 0.21)", "least_direct_gap_eV": 3.75, "least_direct_gap_at": "near k = (0.31, 0.25, 0.14)", "band_gap_with_spin_orbit_eV": 3.37, "least_direct_gap_with_spin_orbit_eV": 3.59}, "ground_state": {"method": "r²SCAN+rVV10", "program": "dft", "energy_above_hull_meV_per_atom": 0, "band_gap_eV": 3.06, "band_gap_with_spin_orbit_eV": 2.92, "magnetic_order": "none"}, "run_times": {"this_property": ["HSE06 single point with band energies, 2 runs (10 atoms): 9 s (15 k-points, bands at 3 k-points) and 23 s (18 k-points, bands at 8 k-points) on 16 vCPUs (Intel Xeon).", "HSE06+SOC single point with band energies (10 atoms, 15 k-points, bands at 3 k-points): 37 s on 16 vCPUs (AMD EPYC).", "Together these used 18 vCPU-minutes."]}}